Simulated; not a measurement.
{"formula": "Rb2BaMo2O8", "space_group": "R-3m", "property": "spin–orbit splittings at the band edges", "method": {"name": "r²SCAN with spin–orbit coupling", "program": "dft", "known_error": "In our tests on 11 semiconductors with no atom heavier than tellurium, r²SCAN's split-off energies were typically 5% under the measured ones (in Carrier and Wei, arXiv:cond-mat/0403409), while its gaps are usually too narrow, and its spin splittings have had only one test against measurement (Sakano et al., arXiv:1205.3005)."}, "notes": ["The bands, and so the gap, were made self-consistent with spin–orbit coupling, with no atom moved.", "The crystal has an inversion, which with time reversal keeps every level twofold, so no band's spins are split.", "Coordinates of k are in the reciprocal axes of the conventional cell.", "The remaining notes are on the crystal's structure and ground state.", "In a wide-gap oxide of Ti, V, Nb, Ta, Mo or W, the gap in r²SCAN is typically 0 to 15% below the measured edge of absorption, by our tests."], "structure": {"cell": {"a": 6.072, "c": 22.213}, "sites": [["Rb", "6c", 0, 0, 0.1965], ["Ba", "3a", 0, 0, 0], ["Mo", "6c", 0, 0, 0.4013], ["O", "6c", 0, 0, 0.3221], ["O", "18h", 0.1597, 0.8403, 0.5733]], "relaxed_in": "r²SCAN", "starting_structure": "a calculated one from the Materials Cloud three-dimensional crystals database, as copied in the data set Massive Atomic Diversity"}, "values": {"r²SCAN_gap_without_the_coupling_eV": 4.94, "r²SCAN_gap_with_the_coupling_eV": 4.94, "valence_top_at": "Γ", "conduction_bottom_at": "zone-boundary point k = (0.5, 0, 0.5)", "valence_spin_splitting_meV": 0, "valence_spin_splitting_coefficient_α_eV_Å": 0, "conduction_spin_splitting_meV": 0, "conduction_spin_splitting_coefficient_α_eV_Å": 0}, "measured": ["Measured: optical gap 4.4 eV (UV/Vis-NIR absorption edge)."], "ground_state": {"method": "r²SCAN", "program": "dft", "energy_above_hull_meV_per_atom": 0, "magnetic_order": "none"}, "notes_on_the_results": {"notes": ["Without the coupling, neither edge is a threefold level that lies clear of the other bands, so no split-off energy is given."]}, "run_times": {"this_property": ["r²SCAN+SOC single point with band energies (13 atoms, 49 k-points, with a search for the band edges over many further k-points): 13 s on 16 vCPUs (AMD EPYC)."]}}